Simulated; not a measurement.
{"formula": "Rb2HgCl4", "space_group": "P2_1/m", "property": "Bader charges", "method": {"name": "r²SCAN+rVV10, with Bader's analysis of the density", "program": "our DFT code", "known_error": "In our tests on over 100 crystals, our DFT code's and VASP's mean charges of an element differed by 0.01 e in the median, and by about 0.3 e at most, in perchlorates, where our DFT code's match a calculation with all the electrons."}, "notes": ["A Bader charge is not an oxidation state: in a salt it's usually smaller, and in an alloy it also counts how the atoms share the space.", "Our own script averages the atoms' charges, and gives any maximum of the density on a bond between two like atoms of a non-metal or metalloid to those atoms.", "The values leave out spin–orbit coupling.", "The remaining notes are on the crystal's structure and ground state.", "The gap of a halide in r²SCAN+rVV10 is typically 25 to 35% too narrow, by our tests."], "values": {"mean_charges_e": {"Rb": 0.87, "Hg": 0.82, "Cl": -0.64}, "mean_basin_volumes_Å3": {"Rb": 28.1, "Hg": 23.9, "Cl": 35.2}}, "structure": {"cell": {"a": 7.32, "b": 7.103, "c": 9.1, "beta": 109.12}, "sites": [["Rb", "2e", 0.2132, 0.25, 0.0541], ["Rb", "2e", 0.2639, 0.25, 0.5671], ["Hg", "2e", 0.7642, 0.25, 0.2014], ["Cl", "2e", 0.5756, 0.25, 0.3819], ["Cl", "2e", 0.5837, 0.25, 0.9165], ["Cl", "4f", -0.0115, 0.0113, 0.7363]], "relaxed_in": "r²SCAN+rVV10", "starting_structure": "a calculated one from the Open Quantum Materials Database"}, "ground_state": {"method": "r²SCAN+rVV10", "program": "our DFT code", "energy_above_hull_meV_per_atom": 37, "magnetic_order": "none"}, "notes_on_the_results": {"notes": ["The remaining notes are on the crystal's structure and ground state.", "Another structure of this formula, one built by analogy with a form of K₂HgCl₄, in space group Pbam, lies 12 meV per atom below the crystal."]}, "run_times": {"this_property": ["Our DFT code, r²SCAN+rVV10 single point with Bader charges (14 atoms, 100 k-points): 12 s on 16 vCPUs (Intel Xeon)."]}}